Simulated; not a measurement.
{"molecule": "GaMe2(OiPr)", "what": "The cross section and rate for the ionisation of isopropoxodimethylgallium by electrons, with its polarisability, in the gas", "formula": "C5H13GaO", "ligands": {"Me": "methyl", "OiPr": "isopropoxo"}, "about": "Each species is calculated as one molecule in vacuum, in its lowest form found. Molecules are chosen to fill series, and some have never been made.", "series": ["The ions of MMe2(OiPr), in the gas", "The ions of Ga(OiPr)X2, in the gas", "The ions of GaMe2X, in the gas", "The ions of GaMeₙ(OiPr), in the gas", "The ions of GaMe₃₋ₙ(OiPr)ₙ, in the gas"], "method": {"structure": "The lowest form found of the neutral, a singlet, from starts that the learned potential OrbMol-v2 proposed. It was relaxed in ωB97X-D3(BJ), in PySCF.", "cross_section": "The binary-encounter-Bethe (BEB) model of Kim and Rudd (Phys. Rev. A 50, 3954), a formula with no fitted constant, on the binding and kinetic energies of Hartree–Fock orbitals from PySCF 2.15.1. Those are in def2-TZVP. The level with the largest share (97%) of the orbital that ωB97X-D3(BJ)'s ion lacks is moved to ωB97M-V's vertical ionisation energy, as is any that lies above that, and the others keep Hartree–Fock's energies, which are often too deep. The rates depend strongly on those levels, so they're rougher than the peak. It's the total over all the ions that a collision gives, but leaves out excitation followed by autoionisation. Orbitals of like energies are listed together. Atoms beyond Ne have that basis uncontracted, and SBKJC core potentials, after Huo and Kim (Chem. Phys. Lett. 319, 576). Ionisation from those cores is left out.", "on_G₀W₀'s_levels": "The same sum, on ωB97X-D3(BJ)'s orbitals in that basis, with their binding energies from PySCF's G₀W₀ (density-fitted, by analytic continuation), and with no level moved. Each estimates a band of the photoelectron spectrum, without spin–orbit coupling, though beyond about 20 eV a real band often breaks up into satellites. Levels that DFT puts deeper than 40 eV only keep DFT's energies, and are marked so. A level's make-up is Löwdin's, in the free atoms' orbitals.", "dipole_and_polarisability": "ωB97M-V without its VV10 term, in PySCF, with all electrons in x2c-TZVPPall and diffuse functions. The polarisability is the electronic part alone, from the dipole in small static fields."}, "checks_against_measurements": ["On 13 measured peak cross sections of main-group molecules (etchants, CO2 and halides of Si, Ga, Ge and Sn), BEB on Hartree–Fock's levels is off by a mean of 1.54 Å² (20.6%), and it misses the limits that were set beforehand (20% in values, 50% in their differences, and 85% of those with the right sign). Its mean signed error is -9.8%, and its largest is 3.71 Å². Its differences between related molecules are 38% off, and 10 of the 11 that are clearly not zero have the right sign. On those 13, BEB on G₀W₀'s levels is off by 22.7%, and misses the limits too. On 7 more (alcohols, oxides of nitrogen and C2H2), which are too few to judge, the two are off by 12.5% and 20.6%, or 16.1% and 19.5% with a rough value for SiMe4.", "The rates, and the cross sections away from the peak, aren't checked.", "On 240 measured photoelectron bands up to 20 eV, of 50 small closed-shell molecules with no metal (matched in order), G₀W₀ is off by a mean of 0.24 eV (1.6%) and at most 1.0 eV, which passes the limit of 3% that was set beforehand. On 58 measured first bands of closed shells, many with heavy atoms, G₀W₀ is off by a mean of 0.15 eV (1.3%) and at most 0.5 eV, which passes the limit of 3% that was set beforehand. Radicals' aren't checked.", "On 16 measured polarisabilities (of hydrides, halides, three metallocenes and OsO4), ωB97M-V is off by a mean of 0.31 Å³ (3.6%), which passes the limit of 6% that was set beforehand, as do its trends. It had no case like this one, so this counts as unchecked."], "vertical_ionisation_energy_eV": {"ωB97M-V": 9.46, "PBE0-D3(BJ)": 9.19, "r²SCAN-D4": 8.97, "B2GP-PLYP-D3(BJ)": 9.59, "CCSD(T)": 9.63}, "Hartree–Fock_orbitals_[binding_eV,kinetic_eV,electrons]": [[10.6, 39.2, 2], [11.2, 52.3, 2, "moved to the ionisation energy"], [11.3, 48.4, 2], [13.0, 35.9, 2], [13.4, 34.3, 2], [13.9, 40.8, 2], [14.4, 28.8, 4], [14.8, 26.1, 6], [15.0, 25.6, 2], [16.1, 33.3, 4], [17.8, 35.5, 2], [21.0, 40.5, 2], [25.0, 36.9, 6], [27.6, 48.0, 2], [31.4, 343.5, 10], [35.5, 82.0, 2], [122.6, 166.7, 6], [178.6, 88.6, 2], [305.3, 435.9, 10], [558.1, 794.4, 2]], "BEB_cross_section_Å²": {"10 eV": 0.0571, "12 eV": 0.476, "15 eV": 1.72, "20 eV": 5.75, "30 eV": 11.7, "50 eV": 16.9, "70 eV": 18.2, "100 eV": 17.9, "200 eV": 14.5, "500 eV": 8.8, "1000 eV": 5.43}, "its_peak": {"eV": 78, "Å²": 18.2}, "BEB_rate_coefficient_for_Maxwellian_electrons_m³_per_s": {"kT = 2 eV": {"value": 3.1e-16, "with_the_methods'_highest_and_lowest_ionisation_energies": [2.9e-16, 3.5e-16]}, "kT = 3 eV": {"value": 2.8e-15, "with_the_methods'_highest_and_lowest_ionisation_energies": [2.7e-15, 3e-15]}, "kT = 5 eV": {"value": 2e-14, "with_the_methods'_highest_and_lowest_ionisation_energies": [2e-14, 2.1e-14]}, "kT = 10 eV": {"value": 1.2e-13, "with_the_methods'_highest_and_lowest_ionisation_energies": [1.1e-13, 1.2e-13]}}, "on_G₀W₀'s_levels": {"G₀W₀_levels_[binding_eV,kinetic_eV,electrons,make-up]": [[9.8, 52.3, 2, "43% C 2p, 38% O 2p"], [9.8, 56.6, 2, "65% O 2p"], [10.4, 43.3, 2, "55% C 2p, 20% O 2p"], [12.2, 39.2, 2, "49% C 2p, 27% H 1s"], [12.5, 34.1, 2, "58% C 2p, 32% H 1s"], [12.8, 41.2, 2, "45% C 2p, 30% O 2p"], [13.6, 27.8, 2, "59% C 2p, 37% H 1s"], [13.8, 29.3, 4, "57% C 2p, 32% H 1s"], [14.1, 26.5, 6, "59% C 2p, 35% H 1s"], [14.7, 33.2, 2, "58% C 2p, 20% H 1s"], [15.2, 32.0, 2, "60% C 2p, 21% H 1s"], [16.3, 36.4, 2, "45% C 2p, 26% O 2p"], [18.9, 43.5, 2, "28% H 1s, 27% C 2s"], [22.1, 47.6, 4, "48% C 2s, 36% H 1s"], [22.2, 42.4, 2, "48% C 2s, 34% H 1s"], [24.0, 109.6, 2, "38% C 2s, 20% Ga 3d"], [25.6, 292.0, 2, "82% Ga 3d"], [25.7, 337.6, 8, "95% Ga 3d"], [29.8, 73.4, 2, "59% O 2s"], [104.8, 165.6, 6, "100% Ga 3p", "DFT's"], [155.6, 87.9, 2, "99% Ga 3s", "DFT's"], [279.4, 435.5, 10, "99% C 1s", "DFT's"], [521.9, 793.8, 2, "100% O 1s", "DFT's"]], "BEB_cross_section_Å²": {"10 eV": 0.0329, "12 eV": 0.598, "15 eV": 2.43, "20 eV": 7.0, "30 eV": 13.5, "50 eV": 18.9, "70 eV": 20.1, "100 eV": 19.7, "200 eV": 16.0, "500 eV": 9.67, "1000 eV": 5.98}, "its_peak": {"eV": 76, "Å²": 20.2}, "BEB_rate_coefficient_for_Maxwellian_electrons_m³_per_s": {"kT = 2 eV": 3.9e-16, "kT = 3 eV": 3.5e-15, "kT = 5 eV": 2.5e-14, "kT = 10 eV": 1.3e-13}, "agreement": "Its first level, at 9.82 eV, is 4% above ωB97M-V's vertical ionisation energy. Its peak is 11% above that on Hartree–Fock's levels, and its rate at kT = 3 eV is 26% above theirs."}, "in_ωB97M-V": {"dipole_moment_D": 1.55, "mean_polarisability_Å³": 14.4}, "atoms_in_ωB97X-D3(BJ)_Å": "Ga 0.000 0.000 0.000; C -0.624 -1.698 0.762; H -1.503 -2.081 0.221; H -0.926 -1.544 1.812; H 0.162 -2.468 0.751; C -1.041 1.455 -0.789; H -1.747 1.873 -0.053; H -0.379 2.262 -1.136; H -1.637 1.095 -1.643; C 4.079 -0.282 -0.027; C 2.709 -0.576 0.576; C 2.714 -0.439 2.097; O 1.769 0.320 0.003; H 4.044 -0.385 -1.122; H 4.380 0.751 0.211; H 4.843 -0.972 0.367; H 2.438 -1.622 0.325; H 3.451 -1.116 2.560; H 2.962 0.597 2.380; H 1.722 -0.682 2.514", "run_times": ["ωB97X-D3(BJ) relaxations of a neutral species, with its vibrations, and its single points in four functionals and with spin–orbit coupling, and its ions at that structure, its Hartree–Fock orbitals and its dipole in small fields, in PySCF (20 atoms): 870 s on 8 vCPUs (AMD EPYC).", "ωB97X-D3(BJ) single points of a neutral and its cation, with the neutral's Hartree–Fock orbitals and G0W0 levels, in PySCF (20 atoms): 301 s on 8 vCPUs (AMD EPYC)."]}